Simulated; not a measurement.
{"material": "amorphous Al₀.₆Si₀.₄O₁.₇ on 4H-SiC", "family": "amorphous insulators on GaN and silicon carbide", "design": {"channel": "4H-SiC", "host": "Al", "guest": "Si", "share": 0.4, "nitrogen": 0}, "what": "one periodic stack of amorphous Al₀.₆Si₀.₄O₁.₇ and 4H-SiC(0001), with two interfaces", "formula": "Al24C120H24O80Si136", "method": "Quenched from the melt with the learned potential PET-MAD, and partly relaxed in r²SCAN with the channel's inner planes held. The barriers use this stack's line-up, HSE06 edges for the channel, and dielectric-dependent PBE0 edges for the vibrating glass. The channel is two mirrored halves, whose backs are capped with hydrogen and face each other across a gap.", "check_against_measurements": {"summary": "Barriers for holes were compared with 18 photoemission values from three groups, mostly of simple oxides on GaN. A change of insulator within one group's values was 0.63 eV off, against 1.03 eV for predicting no change, but among the metal oxides alone it was hardly better than predicting no change. Barriers for electrons failed the same check (1.6 eV off, no better than no change), and oxynitrides, the interface's own dipole and the other properties are unchecked.", "properties": {"barrier for holes": {"bar": "missed, with an error in a change of 0.63 eV, where 0.5 was allowed and predicting no change gives 1.03", "least_change_taken_as_resolved": "0.65 eV"}}, "failed": {"barrier for electrons": "an error in a change of 1.63 eV, against a bar of 0.50 and 1.60 for predicting no change"}}, "caveats": ["The hybrid's gaps of these glasses can miss those of real films by about 2 eV either way. Silica's is 9.9 eV against a measured 8.9 (Afanas'ev and Stesmans, 2000), and MgO's barriers on GaN are 2.3 eV for holes and 0.1 for electrons, against a measured 1.2 and 2.8 (Supardan and colleagues, 2019)."], "caution": "Some of these results are doubtful; see the notes after them.", "against_photoemission": "This very pair wasn't compared. In the check's Al₂O₃ on 4H-SiC, the insulator's conduction edge over the channel's valence edge is 0.82 eV below one group's measured value, and the barrier for holes is 0.71 eV above one group's measured value. This design may miss by another amount.", "quench_ps": 13.8, "barriers_ev": {"electrons": 1.317, "holes": 3.683}, "r2scan_gap_at_one_k_point_ev": 1.903, "largest_force_left_ev_angstrom": 0.102, "structure_from_learned_potential": {"lattice_angstrom": [[9.228, 5.328, 0.0], [-9.228, 5.328, 0.0], [0.0, 0.0, 45.101]], "sites_fractional": [["Si", 0.0004, 0.5039, 0.6071], ["Si", 0.1654, 0.8345, 0.6064], ["Si", 0.0025, 0.0084, 0.6073], ["Si", 0.1678, 0.3315, 0.6061], ["Si", 0.3313, 0.6641, 0.6059], ["Si", 0.3407, 0.1652, 0.6085], ["Si", 0.4986, 0.4992, 0.6064], ["Si", 0.6674, 0.8334, 0.608], ["Si", 0.4994, 0.994, 0.608], ["Si", 0.6682, 0.343, 0.6098], ["Si", 0.8362, 0.67, 0.6064], ["Si", 0.8319, 0.1708, 0.6097], ["C", 0.1673, 0.6682, 0.593], ["C", 0.3351, 0.9975, 0.594], ["C", 0.1737, 0.1688, 0.5936], ["C", 0.3321, 0.499, 0.5923], ["C", 0.4998, 0.8309, 0.5935], ["C", 0.5009, 0.3344, 0.5939], ["C", 0.6672, 0.6666, 0.5943], ["C", 0.8323, 0.0034, 0.5943], ["C", 0.6638, 0.1687, 0.5959], ["C", 0.8344, 0.5019, 0.5931], ["C", 0.001, 0.8389, 0.5932], ["C", 0.0008, 0.3348, 0.5948], ["Si", 0.1666, 0.6669, 0.5513], ["Si", 0.3337, 0.9996, 0.5518], ["Si", 0.1684, 0.1672, 0.5517], ["Si", 0.3329, 0.4995, 0.551], ["Si", 0.5, 0.8332, 0.5516], ["Si", 0.5002, 0.3333, 0.552], ["Si", 0.6669, 0.6667, 0.5519], ["Si", 0.8329, 0.0008, 0.5523], ["Si", 0.666, 0.1671, 0.5528], ["Si", 0.8331, 0.4998, 0.5516], ["Si", 0.0001, 0.8345, 0.5516], ["Si", 0.9998, 0.3333, 0.5521], ["C", 0.1667, 0.5, 0.538], ["C", 0.3333, 0.8333, 0.538], ["C", 0.1667, 1.0, 0.538], ["C", 0.3333, 0.3333, 0.538], ["C", 0.5, 0.6667, 0.538], ["C", 0.5, 0.1667, 0.538], ["C", 0.6667, 0.5, 0.538], ["C", 0.8333, 0.8333, 0.538], ["C", 0.6667, 1.0, 0.538], ["C", 0.8333, 0.3333, 0.538], ["C", 0.0, 0.6667, 0.538], ["C", 0.0, 0.1667, 0.538], ["Si", 0.1667, 0.5, 0.496], ["Si", 0.3333, 0.8333, 0.496], ["Si", 0.1667, 1.0, 0.496], ["Si", 0.3333, 0.3333, 0.496], ["Si", 0.5, 0.6667, 0.496], ["Si", 0.5, 0.1667, 0.496], ["Si", 0.6667, 0.5, 0.496], ["Si", 0.8333, 0.8333, 0.496], ["Si", 0.6667, 1.0, 0.496], ["Si", 0.8333, 0.3333, 0.496], ["Si", 0.0, 0.6667, 0.496], ["Si", 0.0, 0.1667, 0.496], ["C", 0.1667, 0.6667, 0.482], ["C", 0.3333, 0.0, 0.482], ["C", 0.1667, 0.1667, 0.482], ["C", 0.3333, 0.5, 0.482], ["C", 0.5, 0.8333, 0.482], ["C", 0.5, 0.3333, 0.482], ["C", 0.6667, 0.6667, 0.482], ["C", 0.8333, 0.0, 0.482], ["C", 0.6667, 0.1667, 0.482], ["C", 0.8333, 0.5, 0.482], ["C", 0.0, 0.8333, 0.482], ["C", 0.0, 0.3333, 0.482], ["Si", 0.1667, 0.6667, 0.4401], ["Si", 0.3333, 0.0, 0.4401], ["Si", 0.1667, 0.1667, 0.4401], ["Si", 0.3333, 0.5, 0.4401], ["Si", 0.5, 0.8333, 0.4401], ["Si", 0.5, 0.3333, 0.4401], ["Si", 0.6667, 0.6667, 0.4401], ["Si", 0.8333, 0.0, 0.4401], ["Si", 0.6667, 0.1667, 0.4401], ["Si", 0.8333, 0.5, 0.4401], ["Si", 0.0, 0.8333, 0.4401], ["Si", 0.0, 0.3333, 0.4401], ["C", 1.0, 0.5, 0.4263], ["C", 0.1667, 0.8333, 0.4263], ["C", 0.0, 0.0, 0.4263], ["C", 0.1667, 0.3333, 0.4263], ["C", 0.3333, 0.6667, 0.4263], ["C", 0.3333, 0.1667, 0.4263], ["C", 0.5, 0.5, 0.4263], ["C", 0.6667, 0.8333, 0.4263], ["C", 0.5, 1.0, 0.4263], ["C", 0.6667, 0.3333, 0.4263], ["C", 0.8333, 0.6667, 0.4263], ["C", 0.8333, 0.1667, 0.4263], ["Si", 1.0, 0.5, 0.3843], ["Si", 0.1667, 0.8333, 0.3843], ["Si", 0.0, 0.0, 0.3843], ["Si", 0.1667, 0.3333, 0.3843], ["Si", 0.3333, 0.6667, 0.3843], ["Si", 0.3333, 0.1667, 0.3843], ["Si", 0.5, 0.5, 0.3843], ["Si", 0.6667, 0.8333, 0.3843], ["Si", 0.5, 1.0, 0.3843], ["Si", 0.6667, 0.3333, 0.3843], ["Si", 0.8333, 0.6667, 0.3843], ["Si", 0.8333, 0.1667, 0.3843], ["C", 0.1667, 0.6667, 0.3703], ["C", 0.3333, 0.0, 0.3703], ["C", 0.1667, 0.1667, 0.3703], ["C", 0.3333, 0.5, 0.3703], ["C", 0.5, 0.8333, 0.3703], ["C", 0.5, 0.3333, 0.3703], ["C", 0.6667, 0.6667, 0.3703], ["C", 0.8333, 0.0, 0.3703], ["C", 0.6667, 0.1667, 0.3703], ["C", 0.8333, 0.5, 0.3703], ["C", 0.0, 0.8333, 0.3703], ["C", 0.0, 0.3333, 0.3703], ["H", 0.1667, 0.6667, 0.3466], ["H", 0.3333, 0.0, 0.3466], ["H", 0.1667, 0.1667, 0.3466], ["H", 0.3333, 0.5, 0.3466], ["H", 0.5, 0.8333, 0.3466], ["H", 0.5, 0.3333, 0.3466], ["H", 0.6667, 0.6667, 0.3466], ["H", 0.8333, 0.0, 0.3466], ["H", 0.6667, 0.1667, 0.3466], ["H", 0.8333, 0.5, 0.3466], ["H", 0.0, 0.8333, 0.3466], ["H", 0.0, 0.3333, 0.3466], ["Si", 0.9992, 0.5064, 0.9982], ["Si", 0.1695, 0.8396, 0.9987], ["Si", 0.9972, 0.9995, 0.9995], ["Si", 0.1616, 0.3352, 0.9988], ["Si", 0.3366, 0.6706, 0.9998], ["Si", 0.3351, 0.1676, 0.9994], ["Si", 0.4926, 0.5005, 0.9981], ["Si", 0.668, 0.8337, 0.0011], ["Si", 0.5025, 0.9992, 0.0013], ["Si", 0.665, 0.3319, 0.9994], ["Si", 0.8309, 0.6671, 0.9993], ["Si", 0.8281, 0.1631, 0.0008], ["C", 0.1672, 0.6707, 0.0123], ["C", 0.3342, 0.0016, 0.0138], ["C", 0.1666, 0.1685, 0.0121], ["C", 0.3284, 0.4996, 0.0138], ["C", 0.5017, 0.833, 0.0151], ["C", 0.4992, 0.3354, 0.0125], ["C", 0.6631, 0.6645, 0.0135], ["C", 0.8335, 0.9999, 0.0153], ["C", 0.6651, 0.1687, 0.015], ["C", 0.8314, 0.5002, 0.0129], ["C", 0.0009, 0.8337, 0.0134], ["C", 0.9963, 0.3359, 0.0126], ["Si", 0.1664, 0.6674, 0.0551], ["Si", 0.3331, 0.0001, 0.0558], ["Si", 0.1667, 0.1672, 0.0551], ["Si", 0.3325, 0.4998, 0.0555], ["Si", 0.5006, 0.833, 0.0563], ["Si", 0.4999, 0.3338, 0.0552], ["Si", 0.6658, 0.6661, 0.0555], ["Si", 0.8333, 0.9997, 0.0562], ["Si", 0.6665, 0.1673, 0.0561], ["Si", 0.833, 0.4999, 0.0553], ["Si", 0.0003, 0.8333, 0.0554], ["Si", 0.9995, 0.3343, 0.0552], ["C", 0.1667, 0.5, 0.0697], ["C", 0.3333, 0.8333, 0.0697], ["C", 0.1667, 1.0, 0.0697], ["C", 0.3333, 0.3333, 0.0697], ["C", 0.5, 0.6667, 0.0697], ["C", 0.5, 0.1667, 0.0697], ["C", 0.6667, 0.5, 0.0697], ["C", 0.8333, 0.8333, 0.0697], ["C", 0.6667, 1.0, 0.0697], ["C", 0.8333, 0.3333, 0.0697], ["C", 0.0, 0.6667, 0.0697], ["C", 0.0, 0.1667, 0.0697], ["Si", 0.1667, 0.5, 0.1117], ["Si", 0.3333, 0.8333, 0.1117], ["Si", 0.1667, 1.0, 0.1117], ["Si", 0.3333, 0.3333, 0.1117], ["Si", 0.5, 0.6667, 0.1117], ["Si", 0.5, 0.1667, 0.1117], ["Si", 0.6667, 0.5, 0.1117], ["Si", 0.8333, 0.8333, 0.1117], ["Si", 0.6667, 1.0, 0.1117], ["Si", 0.8333, 0.3333, 0.1117], ["Si", 0.0, 0.6667, 0.1117], ["Si", 0.0, 0.1667, 0.1117], ["C", 0.1667, 0.6667, 0.1256], ["C", 0.3333, 0.0, 0.1256], ["C", 0.1667, 0.1667, 0.1256], ["C", 0.3333, 0.5, 0.1256], ["C", 0.5, 0.8333, 0.1256], ["C", 0.5, 0.3333, 0.1256], ["C", 0.6667, 0.6667, 0.1256], ["C", 0.8333, 0.0, 0.1256], ["C", 0.6667, 0.1667, 0.1256], ["C", 0.8333, 0.5, 0.1256], ["C", 0.0, 0.8333, 0.1256], ["C", 0.0, 0.3333, 0.1256], ["Si", 0.1667, 0.6667, 0.1675], ["Si", 0.3333, 0.0, 0.1675], ["Si", 0.1667, 0.1667, 0.1675], ["Si", 0.3333, 0.5, 0.1675], ["Si", 0.5, 0.8333, 0.1675], ["Si", 0.5, 0.3333, 0.1675], ["Si", 0.6667, 0.6667, 0.1675], ["Si", 0.8333, 0.0, 0.1675], ["Si", 0.6667, 0.1667, 0.1675], ["Si", 0.8333, 0.5, 0.1675], ["Si", 0.0, 0.8333, 0.1675], ["Si", 0.0, 0.3333, 0.1675], ["C", 1.0, 0.5, 0.1813], ["C", 0.1667, 0.8333, 0.1813], ["C", 0.0, 0.0, 0.1813], ["C", 0.1667, 0.3333, 0.1813], ["C", 0.3333, 0.6667, 0.1813], ["C", 0.3333, 0.1667, 0.1813], ["C", 0.5, 0.5, 0.1813], ["C", 0.6667, 0.8333, 0.1813], ["C", 0.5, 1.0, 0.1813], ["C", 0.6667, 0.3333, 0.1813], ["C", 0.8333, 0.6667, 0.1813], ["C", 0.8333, 0.1667, 0.1813], ["Si", 1.0, 0.5, 0.2233], ["Si", 0.1667, 0.8333, 0.2233], ["Si", 0.0, 0.0, 0.2233], ["Si", 0.1667, 0.3333, 0.2233], ["Si", 0.3333, 0.6667, 0.2233], ["Si", 0.3333, 0.1667, 0.2233], ["Si", 0.5, 0.5, 0.2233], ["Si", 0.6667, 0.8333, 0.2233], ["Si", 0.5, 1.0, 0.2233], ["Si", 0.6667, 0.3333, 0.2233], ["Si", 0.8333, 0.6667, 0.2233], ["Si", 0.8333, 0.1667, 0.2233], ["C", 0.1667, 0.6667, 0.2373], ["C", 0.3333, 0.0, 0.2373], ["C", 0.1667, 0.1667, 0.2373], ["C", 0.3333, 0.5, 0.2373], ["C", 0.5, 0.8333, 0.2373], ["C", 0.5, 0.3333, 0.2373], ["C", 0.6667, 0.6667, 0.2373], ["C", 0.8333, 0.0, 0.2373], ["C", 0.6667, 0.1667, 0.2373], ["C", 0.8333, 0.5, 0.2373], ["C", 0.0, 0.8333, 0.2373], ["C", 0.0, 0.3333, 0.2373], ["H", 0.1667, 0.6667, 0.261], ["H", 0.3333, 0.0, 0.261], ["H", 0.1667, 0.1667, 0.261], ["H", 0.3333, 0.5, 0.261], ["H", 0.5, 0.8333, 0.261], ["H", 0.5, 0.3333, 0.261], ["H", 0.6667, 0.6667, 0.261], ["H", 0.8333, 0.0, 0.261], ["H", 0.6667, 0.1667, 0.261], ["H", 0.8333, 0.5, 0.261], ["H", 0.0, 0.8333, 0.261], ["H", 0.0, 0.3333, 0.261], ["Si", 0.9715, 0.5464, 0.7141], ["Al", 0.5184, 0.2494, 0.9305], ["Al", 0.0095, 0.3989, 0.7884], ["O", 0.3471, 0.1571, 0.9624], ["O", 0.9822, 0.9854, 0.9639], ["Al", 0.4385, 0.0779, 0.6681], ["Si", 0.7343, 0.3604, 0.8167], ["O", 0.1868, 0.5191, 0.9224], ["Al", 0.7871, 0.9603, 0.7698], ["O", 0.1719, 0.0342, 0.9178], ["O", 0.9833, 0.9688, 0.6957], ["O", 0.9289, 0.0804, 0.7457], ["O", 0.9239, 0.5966, 0.744], ["O", 0.473, 0.0934, 0.7513], ["Si", 0.2511, 0.081, 0.8419], ["O", 0.8276, 0.6778, 0.9635], ["O", 0.324, 0.6372, 0.6428], ["O", 0.6559, 0.8294, 0.6436], ["O", 0.3174, 0.9923, 0.698], ["O", 0.4087, 0.6224, 0.746], ["O", 0.1305, 0.941, 0.8199], ["Si", 0.7718, 0.7527, 0.8792], ["O", 0.6783, 0.3369, 0.9094], ["O", 0.8459, 0.9716, 0.8066], ["O", 0.5137, 0.9904, 0.966], ["O", 0.8351, 0.1902, 0.6452], ["O", 0.3625, 0.1505, 0.644], ["O", 0.9578, 0.3487, 0.7519], ["O", 0.6523, 0.792, 0.8678], ["O", 0.401, 0.2979, 0.9038], ["O", 0.71, 0.8344, 0.7389], ["Al", 0.8043, 0.211, 0.683], ["Si", 0.001, 0.6764, 0.656], ["O", 0.0029, 0.5324, 0.6432], ["Si", 0.335, 0.9631, 0.7353], ["O", 0.196, 0.7524, 0.8449], ["Si", 0.21, 0.8314, 0.8137], ["Al", 0.3573, 0.3594, 0.7097], ["O", 0.9634, 0.2703, 0.8148], ["Al", 0.3744, 0.5657, 0.9399], ["O", 0.4156, 0.4454, 0.788], ["Si", 0.2767, 0.0048, 0.9396], ["O", 0.7331, 0.018, 0.6928], ["O", 0.1851, 0.3424, 0.6443], ["Al", 0.9247, 0.8606, 0.8182], ["O", 0.8425, 0.8248, 0.9098], ["Al", 0.155, 0.0085, 0.7078], ["O", 0.6587, 0.9691, 0.9113], ["O", 0.8727, 0.7324, 0.7894], ["O", 0.4457, 0.4428, 0.8473], ["Al", 0.3111, 0.6449, 0.7136], ["O", 0.8602, 0.6785, 0.6426], ["O", 0.1482, 0.8179, 0.643], ["Al", 0.0667, 0.1573, 0.6722], ["Al", 0.6604, 0.994, 0.9482], ["Al", 0.4888, 0.4797, 0.8847], ["O", 0.3485, 0.679, 0.9641], ["Al", 0.531, 0.8196, 0.7406], ["O", 0.3296, 0.4966, 0.6913], ["Al", 0.8387, 0.8322, 0.9473], ["O", 0.6665, 0.3286, 0.9621], ["O", 0.611, 0.1776, 0.6845], ["O", 0.807, 0.1414, 0.9656], ["O", 0.6809, 0.1904, 0.806], ["O", 0.888, 0.7926, 0.8529], ["Al", 0.815, 0.1169, 0.8252], ["Al", 0.6544, 0.3624, 0.684], ["Al", 0.7837, 0.4718, 0.8839], ["O", 0.9883, 0.239, 0.6953], ["O", 0.4682, 0.497, 0.9625], ["Si", 0.2971, 0.8519, 0.8735], ["O", 0.1806, 0.9532, 0.7425], ["Si", 0.2211, 0.1815, 0.8995], ["O", 0.6153, 0.9538, 0.7709], ["O", 0.1509, 0.3395, 0.9623], ["O", 0.9299, 0.552, 0.909], ["Si", 0.0807, 0.3444, 0.9297], ["O", 0.4818, 0.7833, 0.699], ["O", 0.1256, 0.554, 0.7122], ["O", 0.6711, 0.3758, 0.6448], ["O", 0.4546, 0.5868, 0.9064], ["O", 0.1875, 0.8602, 0.961], ["O", 0.4723, 0.496, 0.6428], ["O", 0.1104, 0.7194, 0.7883], ["O", 0.0161, 0.043, 0.6421], ["Si", 0.3312, 0.4977, 0.6555], ["O", 0.3709, 0.9359, 0.8028], ["Si", 0.9413, 0.6369, 0.7787], ["O", 0.6129, 0.3998, 0.8071], ["Al", 0.5863, 0.8946, 0.6698], ["O", 0.9941, 0.6788, 0.6913], ["O", 0.6878, 0.5701, 0.8816], ["Al", 0.5309, 0.053, 0.7846], ["O", 0.7139, 0.0518, 0.8556], ["O", 0.131, 0.258, 0.908], ["O", 0.2224, 0.1924, 0.6948], ["O", 0.4901, 0.9676, 0.646], ["O", 0.1977, 0.5029, 0.7862], ["Al", 0.0365, 0.266, 0.734], ["Al", 0.8392, 0.9645, 0.714], ["O", 0.1782, 0.1429, 0.8642], ["Si", 0.6181, 0.9194, 0.8779], ["O", 0.8353, 0.3997, 0.6981], ["Al", 0.1049, 0.6315, 0.9253], ["O", 0.882, 0.4739, 0.7957], ["O", 0.2115, 0.7896, 0.9042], ["O", 0.683, 0.8448, 0.9637], ["O", 0.9916, 0.5228, 0.9613], ["O", 0.7855, 0.3985, 0.8498], ["O", 0.4252, 0.0639, 0.9214], ["O", 0.3502, 0.8186, 0.7379], ["O", 0.2376, 0.3514, 0.7418], ["O", 0.4478, 0.8558, 0.8714], ["Al", 0.8307, 0.3959, 0.9363], ["O", 0.9194, 0.3043, 0.9235], ["Si", 0.3135, 0.4828, 0.7685], ["Si", 0.4547, 0.3771, 0.8166], ["O", 0.3261, 0.0126, 0.862], ["O", 0.3492, 0.2006, 0.8175], ["O", 0.5273, 0.3869, 0.703]]}, "structure_after_r2scan": {"lattice_angstrom": [[9.228, 5.328, 0.0], [-9.228, 5.328, 0.0], [0.0, 0.0, 45.101]], "sites_fractional": [["Si", 0.0004, 0.5033, 0.6073], ["Si", 0.1656, 0.8338, 0.6066], ["Si", 0.0025, 0.0071, 0.6076], ["Si", 0.1674, 0.3304, 0.6062], ["Si", 0.3314, 0.6633, 0.6062], ["Si", 0.3406, 0.1644, 0.6088], ["Si", 0.4989, 0.4986, 0.6067], ["Si", 0.6678, 0.833, 0.6082], ["Si", 0.4997, 0.9932, 0.608], ["Si", 0.6684, 0.3417, 0.6099], ["Si", 0.8361, 0.6692, 0.6068], ["Si", 0.8321, 0.1698, 0.6098], ["C", 0.1677, 0.6677, 0.5932], ["C", 0.335, 0.9968, 0.5941], ["C", 0.1735, 0.168, 0.5938], ["C", 0.3322, 0.4982, 0.5926], ["C", 0.4997, 0.83, 0.5937], ["C", 0.501, 0.3339, 0.5941], ["C", 0.6674, 0.6661, 0.5945], ["C", 0.8326, 0.0026, 0.5945], ["C", 0.6642, 0.1678, 0.596], ["C", 0.8343, 0.5011, 0.5932], ["C", 0.001, 0.8381, 0.5934], ["C", 0.0008, 0.3343, 0.595], ["Si", 0.1669, 0.6668, 0.5515], ["Si", 0.3336, 0.9993, 0.5519], ["Si", 0.1686, 0.1671, 0.5518], ["Si", 0.3328, 0.4993, 0.5511], ["Si", 0.4999, 0.833, 0.5517], ["Si", 0.5001, 0.3332, 0.5521], ["Si", 0.6671, 0.6665, 0.552], ["Si", 0.8329, 0.0005, 0.5524], ["Si", 0.6659, 0.1669, 0.5528], ["Si", 0.833, 0.4997, 0.5518], ["Si", 0.0001, 0.8345, 0.5517], ["Si", 0.9998, 0.3333, 0.5522], ["C", 0.1667, 0.5, 0.538], ["C", 0.3333, 0.8333, 0.538], ["C", 0.1667, 1.0, 0.538], ["C", 0.3333, 0.3333, 0.538], ["C", 0.5, 0.6667, 0.538], ["C", 0.5, 0.1667, 0.538], ["C", 0.6667, 0.5, 0.538], ["C", 0.8333, 0.8333, 0.538], ["C", 0.6667, 1.0, 0.538], ["C", 0.8333, 0.3333, 0.538], ["C", 0.0, 0.6667, 0.538], ["C", 0.0, 0.1667, 0.538], ["Si", 0.1667, 0.5, 0.496], ["Si", 0.3333, 0.8333, 0.496], ["Si", 0.1667, 1.0, 0.496], ["Si", 0.3333, 0.3333, 0.496], ["Si", 0.5, 0.6667, 0.496], ["Si", 0.5, 0.1667, 0.496], ["Si", 0.6667, 0.5, 0.496], ["Si", 0.8333, 0.8333, 0.496], ["Si", 0.6667, 1.0, 0.496], ["Si", 0.8333, 0.3333, 0.496], ["Si", 0.0, 0.6667, 0.496], ["Si", 0.0, 0.1667, 0.496], ["C", 0.1667, 0.6667, 0.482], ["C", 0.3333, 0.0, 0.482], ["C", 0.1667, 0.1667, 0.482], ["C", 0.3333, 0.5, 0.482], ["C", 0.5, 0.8333, 0.482], ["C", 0.5, 0.3333, 0.482], ["C", 0.6667, 0.6667, 0.482], ["C", 0.8333, 0.0, 0.482], ["C", 0.6667, 0.1667, 0.482], ["C", 0.8333, 0.5, 0.482], ["C", 0.0, 0.8333, 0.482], ["C", 0.0, 0.3333, 0.482], ["Si", 0.1667, 0.6667, 0.4401], ["Si", 0.3333, 0.0, 0.4401], ["Si", 0.1667, 0.1667, 0.4401], ["Si", 0.3333, 0.5, 0.4401], ["Si", 0.5, 0.8333, 0.4401], ["Si", 0.5, 0.3333, 0.4401], ["Si", 0.6667, 0.6667, 0.4401], ["Si", 0.8333, 0.0, 0.4401], ["Si", 0.6667, 0.1667, 0.4401], ["Si", 0.8333, 0.5, 0.4401], ["Si", 0.0, 0.8333, 0.4401], ["Si", 0.0, 0.3333, 0.4401], ["C", 1.0, 0.5, 0.4263], ["C", 0.1667, 0.8333, 0.4263], ["C", 0.0, 0.0, 0.4263], ["C", 0.1667, 0.3333, 0.4263], ["C", 0.3333, 0.6667, 0.4263], ["C", 0.3333, 0.1667, 0.4263], ["C", 0.5, 0.5, 0.4263], ["C", 0.6667, 0.8333, 0.4263], ["C", 0.5, 1.0, 0.4263], ["C", 0.6667, 0.3333, 0.4263], ["C", 0.8333, 0.6667, 0.4263], ["C", 0.8333, 0.1667, 0.4263], ["Si", 1.0, 0.5, 0.3843], ["Si", 0.1667, 0.8333, 0.3843], ["Si", 0.0, 0.0, 0.3843], ["Si", 0.1667, 0.3333, 0.3843], ["Si", 0.3333, 0.6667, 0.3843], ["Si", 0.3333, 0.1667, 0.3843], ["Si", 0.5, 0.5, 0.3843], ["Si", 0.6667, 0.8333, 0.3843], ["Si", 0.5, 1.0, 0.3843], ["Si", 0.6667, 0.3333, 0.3843], ["Si", 0.8333, 0.6667, 0.3843], ["Si", 0.8333, 0.1667, 0.3843], ["C", 0.1667, 0.6667, 0.3703], ["C", 0.3333, 0.0, 0.3703], ["C", 0.1667, 0.1667, 0.3703], ["C", 0.3333, 0.5, 0.3703], ["C", 0.5, 0.8333, 0.3703], ["C", 0.5, 0.3333, 0.3703], ["C", 0.6667, 0.6667, 0.3703], ["C", 0.8333, 0.0, 0.3703], ["C", 0.6667, 0.1667, 0.3703], ["C", 0.8333, 0.5, 0.3703], ["C", 0.0, 0.8333, 0.3703], ["C", 0.0, 0.3333, 0.3703], ["H", 0.1667, 0.6667, 0.3466], ["H", 0.3333, 0.0, 0.3466], ["H", 0.1667, 0.1667, 0.3466], ["H", 0.3333, 0.5, 0.3466], ["H", 0.5, 0.8333, 0.3466], ["H", 0.5, 0.3333, 0.3466], ["H", 0.6667, 0.6667, 0.3466], ["H", 0.8333, 0.0, 0.3466], ["H", 0.6667, 0.1667, 0.3466], ["H", 0.8333, 0.5, 0.3466], ["H", 0.0, 0.8333, 0.3466], ["H", 0.0, 0.3333, 0.3466], ["Si", 0.9992, 0.5047, 0.9986], ["Si", 0.169, 0.8383, 0.9992], ["Si", 0.9965, 0.998, 0.9997], ["Si", 0.161, 0.3328, 0.999], ["Si", 0.336, 0.669, 0.9999], ["Si", 0.3353, 0.1665, 0.9998], ["Si", 0.4926, 0.4992, 0.9984], ["Si", 0.6676, 0.8326, 0.0015], ["Si", 0.502, 0.9979, 0.0015], ["Si", 0.6652, 0.3311, 0.9998], ["Si", 0.8306, 0.6659, 0.9996], ["Si", 0.8273, 0.1618, 0.0009], ["C", 0.1672, 0.6698, 0.0123], ["C", 0.3342, 0.0007, 0.0139], ["C", 0.1665, 0.1671, 0.0121], ["C", 0.3278, 0.4981, 0.0138], ["C", 0.5011, 0.8317, 0.0151], ["C", 0.4994, 0.3346, 0.0125], ["C", 0.6629, 0.6636, 0.0136], ["C", 0.8333, 0.9993, 0.0152], ["C", 0.6647, 0.1675, 0.0151], ["C", 0.8316, 0.4994, 0.013], ["C", 0.0007, 0.8327, 0.0136], ["C", 0.9961, 0.3344, 0.0126], ["Si", 0.1665, 0.6672, 0.0551], ["Si", 0.3332, 0.9999, 0.0558], ["Si", 0.1667, 0.1668, 0.0551], ["Si", 0.3323, 0.4996, 0.0554], ["Si", 0.5005, 0.8327, 0.0562], ["Si", 0.4999, 0.3337, 0.0552], ["Si", 0.6655, 0.6659, 0.0555], ["Si", 0.8333, 0.9997, 0.0562], ["Si", 0.6663, 0.167, 0.0561], ["Si", 0.833, 0.4997, 0.0553], ["Si", 0.0002, 0.833, 0.0554], ["Si", 0.9992, 0.3338, 0.0552], ["C", 0.1667, 0.5, 0.0697], ["C", 0.3333, 0.8333, 0.0697], ["C", 0.1667, 1.0, 0.0697], ["C", 0.3333, 0.3333, 0.0697], ["C", 0.5, 0.6667, 0.0697], ["C", 0.5, 0.1667, 0.0697], ["C", 0.6667, 0.5, 0.0697], ["C", 0.8333, 0.8333, 0.0697], ["C", 0.6667, 1.0, 0.0697], ["C", 0.8333, 0.3333, 0.0697], ["C", 0.0, 0.6667, 0.0697], ["C", 0.0, 0.1667, 0.0697], ["Si", 0.1667, 0.5, 0.1117], ["Si", 0.3333, 0.8333, 0.1117], ["Si", 0.1667, 1.0, 0.1117], ["Si", 0.3333, 0.3333, 0.1117], ["Si", 0.5, 0.6667, 0.1117], ["Si", 0.5, 0.1667, 0.1117], ["Si", 0.6667, 0.5, 0.1117], ["Si", 0.8333, 0.8333, 0.1117], ["Si", 0.6667, 1.0, 0.1117], ["Si", 0.8333, 0.3333, 0.1117], ["Si", 0.0, 0.6667, 0.1117], ["Si", 0.0, 0.1667, 0.1117], ["C", 0.1667, 0.6667, 0.1256], ["C", 0.3333, 0.0, 0.1256], ["C", 0.1667, 0.1667, 0.1256], ["C", 0.3333, 0.5, 0.1256], ["C", 0.5, 0.8333, 0.1256], ["C", 0.5, 0.3333, 0.1256], ["C", 0.6667, 0.6667, 0.1256], ["C", 0.8333, 0.0, 0.1256], ["C", 0.6667, 0.1667, 0.1256], ["C", 0.8333, 0.5, 0.1256], ["C", 0.0, 0.8333, 0.1256], ["C", 0.0, 0.3333, 0.1256], ["Si", 0.1667, 0.6667, 0.1675], ["Si", 0.3333, 0.0, 0.1675], ["Si", 0.1667, 0.1667, 0.1675], ["Si", 0.3333, 0.5, 0.1675], ["Si", 0.5, 0.8333, 0.1675], ["Si", 0.5, 0.3333, 0.1675], ["Si", 0.6667, 0.6667, 0.1675], ["Si", 0.8333, 0.0, 0.1675], ["Si", 0.6667, 0.1667, 0.1675], ["Si", 0.8333, 0.5, 0.1675], ["Si", 0.0, 0.8333, 0.1675], ["Si", 0.0, 0.3333, 0.1675], ["C", 1.0, 0.5, 0.1813], ["C", 0.1667, 0.8333, 0.1813], ["C", 0.0, 0.0, 0.1813], ["C", 0.1667, 0.3333, 0.1813], ["C", 0.3333, 0.6667, 0.1813], ["C", 0.3333, 0.1667, 0.1813], ["C", 0.5, 0.5, 0.1813], ["C", 0.6667, 0.8333, 0.1813], ["C", 0.5, 1.0, 0.1813], ["C", 0.6667, 0.3333, 0.1813], ["C", 0.8333, 0.6667, 0.1813], ["C", 0.8333, 0.1667, 0.1813], ["Si", 1.0, 0.5, 0.2233], ["Si", 0.1667, 0.8333, 0.2233], ["Si", 0.0, 0.0, 0.2233], ["Si", 0.1667, 0.3333, 0.2233], ["Si", 0.3333, 0.6667, 0.2233], ["Si", 0.3333, 0.1667, 0.2233], ["Si", 0.5, 0.5, 0.2233], ["Si", 0.6667, 0.8333, 0.2233], ["Si", 0.5, 1.0, 0.2233], ["Si", 0.6667, 0.3333, 0.2233], ["Si", 0.8333, 0.6667, 0.2233], ["Si", 0.8333, 0.1667, 0.2233], ["C", 0.1667, 0.6667, 0.2373], ["C", 0.3333, 0.0, 0.2373], ["C", 0.1667, 0.1667, 0.2373], ["C", 0.3333, 0.5, 0.2373], ["C", 0.5, 0.8333, 0.2373], ["C", 0.5, 0.3333, 0.2373], ["C", 0.6667, 0.6667, 0.2373], ["C", 0.8333, 0.0, 0.2373], ["C", 0.6667, 0.1667, 0.2373], ["C", 0.8333, 0.5, 0.2373], ["C", 0.0, 0.8333, 0.2373], ["C", 0.0, 0.3333, 0.2373], ["H", 0.1667, 0.6667, 0.261], ["H", 0.3333, 0.0, 0.261], ["H", 0.1667, 0.1667, 0.261], ["H", 0.3333, 0.5, 0.261], ["H", 0.5, 0.8333, 0.261], ["H", 0.5, 0.3333, 0.261], ["H", 0.6667, 0.6667, 0.261], ["H", 0.8333, 0.0, 0.261], ["H", 0.6667, 0.1667, 0.261], ["H", 0.8333, 0.5, 0.261], ["H", 0.0, 0.8333, 0.261], ["H", 0.0, 0.3333, 0.261], ["Si", 0.9722, 0.5431, 0.714], ["Al", 0.5198, 0.2442, 0.9311], ["Al", 0.0131, 0.3923, 0.7897], ["O", 0.3496, 0.1557, 0.9625], ["O", 0.9807, 0.9824, 0.9641], ["Al", 0.4386, 0.0764, 0.6679], ["Si", 0.737, 0.3548, 0.8167], ["O", 0.189, 0.5142, 0.9226], ["Al", 0.7876, 0.953, 0.7698], ["O", 0.1725, 0.0309, 0.9178], ["O", 0.9842, 0.9638, 0.6961], ["O", 0.9287, 0.0736, 0.7457], ["O", 0.9237, 0.5891, 0.7443], ["O", 0.4743, 0.0884, 0.7516], ["Si", 0.2536, 0.0749, 0.8419], ["O", 0.8266, 0.6754, 0.9638], ["O", 0.3241, 0.6357, 0.6433], ["O", 0.6566, 0.8286, 0.6438], ["O", 0.3191, 0.99, 0.6981], ["O", 0.4086, 0.6176, 0.7465], ["O", 0.1326, 0.9357, 0.8198], ["Si", 0.773, 0.7472, 0.8795], ["O", 0.6784, 0.3287, 0.9095], ["O", 0.8479, 0.9663, 0.8066], ["O", 0.5129, 0.988, 0.9662], ["O", 0.8349, 0.1863, 0.6455], ["O", 0.3619, 0.1495, 0.6444], ["O", 0.9602, 0.34, 0.7536], ["O", 0.6525, 0.7851, 0.868], ["O", 0.4021, 0.2938, 0.9036], ["O", 0.7107, 0.8278, 0.7389], ["Al", 0.8042, 0.2062, 0.6831], ["Si", 0.0016, 0.6755, 0.6562], ["O", 0.0036, 0.5318, 0.6435], ["Si", 0.3368, 0.9593, 0.7352], ["O", 0.1954, 0.7448, 0.8445], ["Si", 0.2118, 0.8262, 0.8135], ["Al", 0.3584, 0.3561, 0.7098], ["O", 0.9635, 0.2654, 0.8166], ["Al", 0.3782, 0.5653, 0.9401], ["O", 0.4181, 0.439, 0.788], ["Si", 0.2773, 0.0031, 0.94], ["O", 0.7313, 0.0133, 0.6934], ["O", 0.1851, 0.3405, 0.6447], ["Al", 0.9267, 0.8551, 0.8184], ["O", 0.8422, 0.8206, 0.91], ["Al", 0.1557, 0.0042, 0.7079], ["O", 0.6559, 0.9624, 0.9114], ["O", 0.874, 0.7242, 0.7903], ["O", 0.4507, 0.4389, 0.8472], ["Al", 0.3109, 0.6401, 0.7138], ["O", 0.8602, 0.6771, 0.6431], ["O", 0.1483, 0.8176, 0.6434], ["Al", 0.0682, 0.1548, 0.6722], ["Al", 0.6586, 0.9906, 0.9483], ["Al", 0.4906, 0.4754, 0.8848], ["O", 0.3474, 0.6752, 0.9641], ["Al", 0.5325, 0.8143, 0.7404], ["O", 0.3285, 0.4921, 0.6915], ["Al", 0.8377, 0.8294, 0.9476], ["O", 0.6672, 0.3262, 0.9623], ["O", 0.6105, 0.1739, 0.685], ["O", 0.8036, 0.1396, 0.9657], ["O", 0.6825, 0.1848, 0.806], ["O", 0.8907, 0.7897, 0.8533], ["Al", 0.8149, 0.1101, 0.8257], ["Al", 0.6547, 0.3588, 0.6841], ["Al", 0.7839, 0.4642, 0.8842], ["O", 0.9879, 0.2335, 0.6957], ["O", 0.468, 0.4942, 0.9627], ["Si", 0.295, 0.8421, 0.8734], ["O", 0.1827, 0.9499, 0.7427], ["Si", 0.2229, 0.1776, 0.8993], ["O", 0.6153, 0.9458, 0.7711], ["O", 0.149, 0.3331, 0.9624], ["O", 0.9294, 0.5453, 0.909], ["Si", 0.0827, 0.3399, 0.9297], ["O", 0.4825, 0.7772, 0.699], ["O", 0.1255, 0.549, 0.713], ["O", 0.6716, 0.3714, 0.6451], ["O", 0.4568, 0.5826, 0.9065], ["O", 0.1876, 0.8594, 0.9613], ["O", 0.4725, 0.4947, 0.6432], ["O", 0.1128, 0.7134, 0.7882], ["O", 0.016, 0.0403, 0.6425], ["Si", 0.3313, 0.4959, 0.6556], ["O", 0.3735, 0.9299, 0.803], ["Si", 0.9433, 0.6303, 0.779], ["O", 0.6169, 0.3956, 0.807], ["Al", 0.5847, 0.8908, 0.6698], ["O", 0.9964, 0.6767, 0.6916], ["O", 0.69, 0.565, 0.882], ["Al", 0.5324, 0.0471, 0.7846], ["O", 0.7105, 0.0431, 0.8555], ["O", 0.1328, 0.2541, 0.9077], ["O", 0.2221, 0.1886, 0.6954], ["O", 0.4898, 0.9658, 0.6461], ["O", 0.201, 0.4952, 0.7874], ["Al", 0.0367, 0.2595, 0.7343], ["Al", 0.8386, 0.9582, 0.7138], ["O", 0.1809, 0.1377, 0.864], ["Si", 0.6161, 0.9111, 0.8781], ["O", 0.8361, 0.3958, 0.6985], ["Al", 0.1039, 0.6235, 0.9255], ["O", 0.8862, 0.469, 0.7964], ["O", 0.2099, 0.7806, 0.9041], ["O", 0.6823, 0.8427, 0.9638], ["O", 0.992, 0.5186, 0.9614], ["O", 0.7855, 0.3909, 0.85], ["O", 0.4242, 0.0592, 0.9214], ["O", 0.3518, 0.8146, 0.7377], ["O", 0.2382, 0.3463, 0.7421], ["O", 0.4454, 0.8449, 0.8713], ["Al", 0.8311, 0.3893, 0.9366], ["O", 0.9216, 0.3, 0.9232], ["Si", 0.3155, 0.477, 0.7688], ["Si", 0.4586, 0.3718, 0.8166], ["O", 0.3258, 0.0038, 0.862], ["O", 0.3546, 0.1951, 0.8178], ["O", 0.5283, 0.3832, 0.7035]]}, "definitions": "The barrier for holes is the channel's valence edge less the insulator's, and that for electrons is the insulator's conduction edge less the channel's. By our own rule, the glass's valence edge passes over one filled level for every 20 anions, which in oxides usually puts it 0.2 to 0.7 eV under the highest, and with nitrogen can put it further. Its conduction edge passes over up to as many empty levels that are spread over fewer than ten atoms.", "notes_on_the_results": {"known_limit": "Against 12 measured cases on GaN and SiC, ten of this method's conduction edges were within about 0.8 eV, as often high as low. MgO's was about 3 eV too low, and that of an oxide of Al and Ti 1.5 eV too high. So a change in the barrier for electrons between insulators was no better than predicting none. "}, "run_times": ["r²SCAN and HSE06 on the channel's crystal (8 atoms): 8 s on 16 vCPUs (Intel Xeon).", "melt, quench and vibrations of the glass with PET-MAD, 6 runs (116 atoms): 2,317 to 2,415 s each on 4 vCPUs (AMD EPYC).", "r²SCAN relaxation of the glass in the DFT code, 6 runs (116 atoms): 118 to 211 s each on 16 vCPUs (AMD EPYC, Intel Xeon).", "levels of the glass in the DFT code, once with HSE06 and twice with dielectric-dependent PBE0, 6 runs (116 atoms): 167 to 314 s each on 16 vCPUs (AMD EPYC, Intel Xeon).", "melt and quench of the insulator on the channel with PET-MAD, 10 runs (288 atoms): 636 to 1,595 s each on 16 vCPUs (AMD EPYC, Intel Xeon).", "r²SCAN relaxation of the stack in the DFT code, 10 runs (384 atoms): 119 to 288 s each on 16 vCPUs (AMD EPYC, Intel Xeon)."]}